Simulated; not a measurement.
{"formula": "ZnWO4", "space_group": "P2/c", "property": "the optical frequencies, with the atoms that move in each", "method": {"name": "lattice dynamics at Γ, starting from the crystal as relaxed in vdW-DF2", "program": "VASP 6.6.1", "run_in": "vdW-DF2", "as_run": ["VASP calculated the vibrations at Γ from displacements in vdW-DF2, for the relaxed crystal."], "in_general": "The harmonic frequencies at the zone centre of the primitive cell are calculated in the ground state's own method and magnetic order, for a metal or an insulator. They leave out the longitudinal shift, anharmonicity and the rest of the zone, so they can't show that a crystal is stable. Against 15 or more crystals' measurements, r²SCAN's and HSE06's highest frequency was typically 2 or 3% off, more if soft. Our DFT code gives the force constants, or VASP the forces on displaced atoms, from which our own scripts take them. The scripts impose the crystal's symmetry and the acoustic sum rule, and find the modes."}, "notes": ["VASP calculated the vibrations at Γ from displacements in vdW-DF2, for the relaxed crystal."], "values": {"lowest_optical_vibration_at_Γ_in_cm⁻¹": 75, "highest_vibration_at_Γ_without_the_longitudinal_shift_in_cm⁻¹": 836}, "structure": {"cell": {"a": 4.794, "b": 5.927, "c": 5.046, "beta": 90.74}, "sites": [["Zn", "2e", 0, 0.1855, 0.25], ["W", "2f", 0.5, 0.6826, 0.25], ["O", "4g", 0.246, 0.1271, 0.5969], ["O", "4g", 0.2849, 0.3942, 0.0611]], "relaxed_in": "vdW-DF2", "starting_structure": "a measured one from the Crystallography Open Database"}, "notes_on_the_results": {"notes": ["Optical vibrations at Γ in cm⁻¹, each with the element that has the largest share of its kinetic energy: 75 (74% W), 112 (69% Zn), 127 (52% Zn), 130 (72% Zn), 131 (79% Zn), 157 (73% Zn), 162 (77% Zn), 171 (61% W), 181 (72% O), 220 (78% O), 243 (85% O), 252 (41% W), 255 (98% O), 264 (74% O), 295 (98% O), 301 (98% O), 317 (83% O), 325 (97% O), 327 (90% O), 382 (98% O), 397 (100% O), 411 (97% O), 465 (97% O), 465 (98% O), 497 (100% O), 507 (90% O), 607 (95% O), 616 (98% O), 654 (97% O), 705 (89% O), 728 (91% O), 795 (99% O), 836 (96% O). In a polar crystal these are the transverse frequencies.", "Each element's frequency in cm⁻¹, if one of its atoms moved in every primitive cell, all in step, with the other atoms held, as a root mean square over sites and directions: Zn 151, W 237 and O 476. The root mean square of all the frequencies at Γ, with the three acoustic ones as zero, is 406 cm⁻¹."]}, "run_times": {"this_calculation": ["VASP, vdW-DF2 forces in one displaced cell for Γ phonons, 18 runs (12 atoms, 96 k-points): 2.0 to 5.5 min each on 16 vCPUs, summing to 65 min."]}}